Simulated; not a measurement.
{"formula": "Y2MnIr3P4", "space_group": "P-4m2", "property": "orbital make-up of the electronic states", "method": {"name": "r²SCAN, with Löwdin's projections of the states", "program": "our DFT code", "known_error": "In our tests on 61 crystals, our DFT code and VASP agreed within 0.05 eV on a centre and 1 point on a share nine times in ten, but another choice of orbitals often changes a share by 10 to 60% of itself, and typically moves a centre by 0.1 eV, or by 0.3 for an early metal's d and 0.7 for a metal's p."}, "notes": ["Our DFT code projects the states on free atoms' orbitals, made orthogonal by Löwdin's method, and our own script averages over energy, so counts and shares are approximate.", "A shell's centre is the mean energy of the middle 80% of its filled states, over all its element's atoms, and its marks are the means around their 10% and 90% points. Its count includes its share of the bonds, so a formally empty shell has one too.", "Energies are from the Fermi level, and states are counted down to −12 eV, or −17 for Y 4d and P 3p. A shell may have gaps between its marks, so its centre is a mean and needn't be a level. Weight in a distant band can pull a mark far out, and the centre too.", "Densities of states are of both spins, and are converged to about 5%, except beside narrow peaks and in dips. Those at the Fermi level are averaged over about 0.1 eV, so beside a steep edge they take in its tail.", "The rest of the states lies in shells that aren't named, such as most elements' outer s, or in no orbital, as between the atoms. Most metals' empty p shells aren't projected on, so their neighbours' counts and shares take in part of that weight.", "The d shell of Y is wide enough to take in part of the neighbours' states, so its weight in the filled states and at the Fermi level can be too high.", "These states are calculated without spin–orbit coupling, which would split Ir 5d.", "The remaining notes are on the crystal's structure and ground state.", "A non-collinear magnetic order, of which none was calculated, may be lower.", "r²SCAN can give a metal moments that are too large, or that the real one lacks, and can choose the wrong order."], "caution": "The crystal's structure or ground state is in some doubt; see the notes after the results.", "values": {"filled_shells": {"Y 4d": {"electrons_per_atom": 2.2, "centre_eV": -3.2, "lower_mark_eV": null, "upper_mark_eV": -0.6}, "Mn 3d": {"electrons_per_atom": 5.7, "centre_eV": -2.94, "lower_mark_eV": -5.0, "upper_mark_eV": -0.9}, "Ir 5d": {"electrons_per_atom": 7.9, "centre_eV": -3.84, "lower_mark_eV": -6.7, "upper_mark_eV": -1.4}, "P 3p": {"electrons_per_atom": 3.6, "centre_eV": -5.18, "lower_mark_eV": -7.7, "upper_mark_eV": -1.4}}, "states_at_the_fermi_level_per_eV_per_atom": 0.32, "mean_states_per_eV_per_atom_in_ranges_from_the_fermi_level": {"−1.5 to 0 eV": 0.49, "−0.3 to 0 eV": 0.34, "0 to 0.3 eV": 0.29, "0 to 1.5 eV": 0.39}, "shares_at_the_fermi_level_percent": {"Ir 5d": 28, "P 3p": 21, "Y 4d": 21, "Mn 3d": 17, "the rest": 14}, "states_at_the_fermi_level_per_eV_per_atom_of_its_element": {"Y 4d": 0.33, "Mn 3d": 0.54, "Ir 5d": 0.3, "P 3p": 0.16}}, "structure": {"cell": {"a": 4.128, "c": 9.534}, "sites": [["Y", "2g", 0, 0.5, 0.2607], ["Mn", "1a", 0, 0, 0], ["Ir", "1b", 0.5, 0.5, 0], ["Ir", "2g", 0, 0.5, 0.6128], ["P", "1c", 0.5, 0.5, 0.5], ["P", "1d", 0, 0, 0.5], ["P", "2g", 0, 0.5, 0.8613]], "relaxed_in": "r²SCAN", "starting_structure": "a calculated one from the Alexandria database"}, "ground_state": {"method": "r²SCAN", "program": "our DFT code", "energy_above_hull_meV_per_atom": 75, "magnetic_order": "antiferromagnetic"}, "notes_on_the_results": {"notes": ["Part of Y 4d lies far down, among the s bands, which pull its lower mark down to −9.7 eV, so that isn't given as a value.", "Within 1.5 eV of the Fermi level the density of states, per eV and atom and averaged over about 0.1 eV, is highest (0.63) at −1.35 eV. Within 1.5 eV of the Fermi level it is lowest (0.27) at +1.25 eV.", "The remaining notes are on the crystal's structure and ground state.", "In its magnetic order, a distortion shifts atoms by up to 0.02 Å, which is averaged out in the structure that is given."]}, "run_times": {"this_property": ["Our DFT code, r²SCAN single point with density of states (40 atoms, 100 k-points, 567-point k-mesh for the density of states, spin-polarised): 21 min on 16 vCPUs (AMD EPYC)."]}}